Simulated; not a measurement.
{"formula": "BiO(IO3)", "space_group": "Pca2_1", "property": "relaxed structure and ground state", "method": {"name": "vdW-DF3-opt2", "program": "VASP 6.6.1", "in_general": "The crystal is relaxed with density functional theory in VASP, a plane-wave PAW code, using vdW-DF3-opt2, a nonlocal van der Waals functional, with spin. DFT starts from a learned potential's guess (PET-MAD or PET-OMat) where that lies near the starting structure, and from the starting structure too where the guess goes far. A few collinear magnetic orders are tried wherever a moment survives, and the relaxation keeps the starting symmetry unless such an order lowers it. All this is at 0 K, for perfectly ordered crystals, without zero-point energy, spin–orbit coupling or a Hubbard U. VASP gives the energies, forces and stresses, and our own optimiser moves the atoms and the cell, with the stress corrected for the finite cutoff.", "caveats": ["Spin–orbit coupling, which is left out, may narrow this gap. In our tests on 266 insulators with bismuth, pooled over methods from PBE and r²SCAN to hybrids and G₀W₀, it took 0.45 eV off the gap in the median, and up to 1.7."]}, "structure": {"cell": {"a": 5.636, "b": 11.042, "c": 5.716}, "sites": [["Bi", "4a", 0.0135, 0.1111, 0], ["I", "4a", 0.0001, 0.3699, 0.4779], ["O", "4a", 0.1173, 0.2195, 0.3883], ["O", "4a", 0.1552, 0.7007, 0.2312], ["O", "4a", 0.2422, -0.0007, 0.7394], ["O", "4a", 0.2417, 0.4352, 0.1375]], "relaxed_in": "vdW-DF3-opt2", "starting_structure": "a measured one from the Crystallography Open Database", "before_relaxation": {"space_group": "Pca2_1", "cell": {"a": 5.658, "b": 11.039, "c": 5.748}, "sites": [["Bi", "4a", 0.0209, 0.1104, 0], ["I", "4a", 0.0023, 0.3671, 0.4755], ["O", "4a", 0.1206, 0.2196, 0.3801], ["O", "4a", 0.152, 0.7021, 0.2179], ["O", "4a", 0.2336, 0.0032, 0.7279], ["O", "4a", 0.2474, 0.4328, 0.1276]]}}, "values": {"volume_Å3_per_atom": 14.82, "density_g_per_cm3": 7.47, "formation_energy_eV_per_atom": -0.913, "band_gap_eV": 2.25, "least_direct_gap_eV": 2.47, "magnetic_order": "none"}, "measured": ["Measured at an unlisted temperature: a = 5.658 Å, b = 11.039 Å and c = 5.748 Å (Nguyen et al., Journal of the American Chemical Society, 2011; COD 4106584). The relaxed volume is 0.9% smaller. In the measured cell, the relaxed fractional coordinates put every atom within 0.07 Å of its measured place."], "notes_on_the_results": {"notes": ["Relaxed BiO(IO₃): space group Pca2_1, 24 atoms in the primitive cell, 14.82 Å³ per atom, 7.47 g/cm³", "Neighbours: Bi has 7 O at 2.30 to 2.75 Å [1 more O at 3.18 Å]. I has 5 O (3 at 1.86, 1 at 2.48 and 1 at 2.53 Å) [IO₃ trigonal pyramid]. O1 has 1 I at 1.86 Å and 2 Bi at 2.48 and 2.59 Å. O2 has 1 I at 1.86 Å and 1 Bi at 2.75 Å (I–O–Bi 126°). O3 has 4 Bi at 2.30 to 2.46 Å. O4 has 2 I at 1.86 and 2.48 Å (134° apart). The shortest Bi–Bi distance is 3.74 Å.", "The strongest bonds, judged by their lengths, form layers, and the shortest contact between those is I–O at 2.71 Å.", "Formation energy: −0.913 eV per atom, from rhombohedral Bi (space group R-3m), solid I₂ (space group Cmce) and O₂ molecules.", "Magnetism: no moments survive from a start with parallel spins.", "Band gap (vdW-DF3-opt2): 2.25 eV, indirect, from a point near k = (0.39, 0.5, 0) to the zone-boundary point k = (0, 0.5, 0). The least direct gap is 2.47 eV, at a point near k = (0.06, 0.5, 0). Spin–orbit coupling, which is left out, may narrow this gap. In our tests on 266 insulators with bismuth, pooled over methods from PBE and r²SCAN to hybrids and G₀W₀, it took 0.45 eV off the gap in the median, and up to 1.7. Here k is in the reciprocal axes of the conventional cell."]}, "run_times": {"this_calculation": ["VASP, vdW-DF3-opt2 single point (24 atoms, 18 k-points, spin-polarised, light settings): 2.8 min on 32 vCPUs (AMD EPYC).", "The learned potential PET-OMat, finite-difference Hessian to precondition DFT's relaxation, 2 runs (24 atoms): 9 to 13 s each on 4 vCPUs (AMD EPYC).", "VASP, vdW-DF3-opt2 relaxation, 2 runs (24 atoms): 4.5 min (18 k-points, 5 steps) and 7.6 min (64 k-points, 3 steps) on 32 vCPUs (AMD EPYC).", "VASP, vdW-DF3-opt2 single point with band energies (24 atoms, 24 k-points, bands at 139 k-points): 8.3 min on 32 vCPUs (AMD EPYC).", "Together these used 12 vCPU-hours."]}}